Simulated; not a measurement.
{"formula": "Mg5Ga12Al2", "space_group": "C2/m", "property": "relaxed structure and formation energy", "method": {"name": "r²SCAN", "program": "dft", "known_error": "On alloys and other crystals with few anions or none in our tests, it missed measured formation enthalpies by 0.05 eV per atom and volumes by 1.5% on average. Its competing phases and elements may have used any of our builds. Put on one zero, their energies agreed within 0.13 meV per atom in nine of ten, but about one magnetic run in fifty ended in another state."}, "notes": ["The hull is built from a list of measured and predicted phases of these elements, in the same method. Most of those were relaxed by a learned potential and then loosely by DFT, which in a few left the potential's cell as it was.", "The states at the Fermi level are averaged over about 0.1 eV.", "A label such as Mg1 counts that element's sites, in the structure's order.", "The formation energy is relative to hcp Mg, α-Ga and fcc Al.", "Our list of phases has no other structure of this formula, so none was compared."], "values": {"formation_energy_eV_per_atom": -0.017, "energy_above_hull_meV_per_atom": 107, "cohesive_energy_eV_per_atom": 2.64, "band_gap_eV": 0.0, "states_at_fermi_level_per_eV_per_atom": 0.29, "unenhanced_sommerfeld_coefficient_mJ_per_K2_per_mol_of_atoms": 0.69, "density_g_per_cm3": 4.75, "volume_Å3_per_atom": 18.63, "magnetic_order": "none", "dimensions_of_bonding": 3, "is_polar": false, "nearest_neighbours_Å": {"Ga–Ga": 2.57, "Ga–Al": 2.67, "Mg–Ga": 2.84}, "neighbours": {"Mg1": "12 Ga (4 at 2.98, 4 at 3.07 and 4 at 3.48 Å)", "Mg2": "9 Ga at 2.84 to 3.01 Å and 4 Mg (3 at 3.31 and 1 at 3.41 Å)", "Mg3": "10 Ga (7 at 2.89 to 3.00 and 3 at 3.48 to 3.50 Å) and 4 Mg (1 at 3.31, 1 at 3.41 and 2 at 3.55 Å)", "Ga1": "4 Ga (2 at 2.61 and 2 at 2.69 Å), 2 Al at 2.67 Å and 4 Mg (1 at 2.84, 1 at 2.93 and 2 at 3.48 Å)", "Ga2": "7 Ga (5 at 2.69 to 2.78 and 2 at 3.15 Å), 2 Al at 2.71 Å and 3 Mg (2 at 3.48 and 1 at 3.50 Å)", "Ga3": "5 Ga (4 at 2.57 to 2.78 and 1 at 3.15 Å), 1 Al at 2.76 Å and 4 Mg (2 at 2.98, 1 at 2.99 and 1 at 3.00 Å)", "Ga4": "4 Ga (1 at 2.62, 1 at 2.64 and 2 at 2.69 Å), 5 Mg at 2.89 to 3.07 Å and 1 Al at 3.29 Å", "Al": "8 Ga (6 at 2.67 to 2.76 and 2 at 3.29 Å) and 1 Al at 2.95 Å"}, "shortest_distances_of_other_pairs_Å": {"Mg–Al": 3.59}, "lowest_mixture_of_other_formulas": [{"formula": "Mg2Ga5", "space_group": "I4/mmm", "share_of_atoms": 0.737, "formation_energy_eV_per_atom": -0.137, "structure_is_from": "the Materials Project"}, {"formula": "MgGa2", "space_group": "P6_3/mmc", "share_of_atoms": 0.158, "formation_energy_eV_per_atom": -0.149, "structure_is_from": "the Materials Project"}, {"formula": "Al", "share_of_atoms": 0.105}], "energy_above_that_mixture_meV_per_atom": 107}, "structure": {"cell": {"a": 17.081, "b": 6.383, "c": 6.547, "beta": 97.41}, "sites": [["Mg", "2a", 0, 0, 0], ["Mg", "4i", 0.2453, 0, 0.9327], ["Mg", "4i", 0.2904, 0, 0.4557], ["Ga", "4i", 0.1309, 0, 0.5772], ["Ga", "4i", 0.4659, 0, 0.7969], ["Ga", "8j", 0.1113, 0.2987, 0.8377], ["Ga", "8j", 0.1485, 0.2071, 0.2277], ["Al", "4h", 0, 0.2308, 0.5]], "relaxed_in": "r²SCAN", "before_relaxation": {"source": "a calculated one from the Alexandria database", "space_group": "C2/m", "cell": {"a": 16.948, "b": 6.593, "c": 6.621, "beta": 95.64}, "sites": [["Mg", "2a", 0, 0, 0], ["Mg", "4i", 0.2464, 0, 0.9383], ["Mg", "4i", 0.2938, 0, 0.4576], ["Ga", "4i", 0.1348, 0, 0.588], ["Ga", "4i", 0.4663, 0, 0.7914], ["Ga", "8j", 0.1125, 0.2988, 0.8445], ["Ga", "8j", 0.1472, 0.2055, 0.2361], ["Al", "4h", 0, 0.2227, 0.5]]}}, "notes_on_the_results": {"notes": ["DFT reaches this structure both by itself and after a learned potential has taken the relaxation's first steps. No distortion of lower symmetry was looked for, except any that an order of spins or orbitals brings, so the crystal may be unstable against one.", "No moments survive from a start with parallel spins.", "Its electrons could fill whole bands, but these overlap the next by at least 0.89 eV."]}, "run_times": {"relaxation_and_ground_state": ["The learned potential PET-MAD, first guess at the structure, which DFT may not use (19 atoms): 10 s on 4 vCPUs (AMD EPYC).", "r²SCAN single point, 2 runs (19 atoms, spin-polarised): 36 s (32 k-points) and 46 s (30 k-points) on 4 vCPUs (Intel Xeon).", "r²SCAN single point, 3 runs (19 atoms): from 9 s (120 k-points, light settings) to 34 s (270 k-points) on 16 vCPUs, summing to 55 s.", "r²SCAN relaxation, 4 runs (19 atoms): from 7 s (48 k-points, 7 steps) to 32 s (270 k-points, 9 steps) on 16 vCPUs, summing to 85 s.", "r²SCAN single point with band energies (19 atoms, 120 k-points, bands at 209 k-points): 42 s on 16 vCPUs (Intel Xeon).", "Together these used 55 vCPU-minutes."]}}